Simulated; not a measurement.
{"formula": "PbBr2", "space_group": "Pnma", "property": "the gap in a hybrid whose share of exact exchange follows the crystal's screening", "method": {"name": "a dielectric-dependent hybrid, starting from the crystal as relaxed in r²SCAN+rVV10", "program": "dft", "run_in": "DD-r²SCANH with spin–orbit coupling", "in_general": "DD-r²SCANH is r²SCAN with a share 1/ε∞ of exact exchange at every range. Elements beyond Ni bring spin–orbit coupling, except beside some lanthanides. Zero-point motion, narrowing wide gaps by up to 1 eV, is omitted. Allowing for both, over 39 solids (Riemelmoser et al., 2026, Nat. Commun. 17, 8323) its mean error was 0.1 eV for gaps under 4.5 eV and 0.4 above. HSE06 rivals it only below 2 eV. The DFT code gives the permittivity and the levels, and our own scripts find the band edges among them.", "caveats": ["This hybrid has no fitted number, but its authors chose r²SCAN as its base by agreement with measured band gaps, and this crystal may have been among those compared."]}, "values": {"band_gap_by_DD-r²SCANH_in_eV": 3.94, "excess_of_the_least_direct_gap_over_the_band_gap_by_DD-r²SCANH_in_eV": 0.11, "electronic_permittivity_by_r²SCAN": 5.56}, "structure": {"cell": {"a": 8.004, "b": 4.725, "c": 9.581}, "sites": [["Pb", "4c", 0.2344, 0.25, 0.0895], ["Br", "4c", 0.0172, 0.25, 0.8384], ["Br", "4c", 0.1419, 0.25, 0.4206]], "relaxed_in": "r²SCAN+rVV10", "starting_structure": "a measured one from the Crystallography Open Database"}, "notes_on_the_results": {"notes": ["The DFT code calculated the crystal as relaxed in r²SCAN+rVV10, with no atom moved, in the dielectric-dependent hybrid DD-r²SCANH, which here is r²SCAN with 18.0% exact exchange at every range.", "That share is the inverse of the electronic permittivity, which by perturbation theory in r²SCAN is 5.56, the mean of the principal values 5.32, 5.54 and 5.82.", "Band gap in DD-r²SCANH, with spin–orbit coupling: 3.94 eV, indirect, from a point near k = (0, 0.33, 0) to Γ. The least direct gap is 4.05 eV, at a point near k = (0, 0, 0.11). Without the coupling the band gap is 4.61 eV. The change that the coupling makes was found on a coarser k-mesh. Here k is in the reciprocal axes of the conventional cell."]}, "run_times": {"this_calculation": ["r²SCAN DFPT permittivity and Born charges with their ground state (12 atoms, 45 k-points, 96-point k-mesh for the field's response in a reduced basis): 2.6 min on 16 vCPUs (Intel Xeon).", "r²SCAN-based global hybrid single point with band energies, 2 runs (12 atoms): 83 s (18 k-points, bands at 13 k-points) and 6.2 min (16 k-points, bands at 11 k-points) on 16 vCPUs.", "r²SCAN+SOC single point with band energies (12 atoms, 24 k-points, with a search for the band edges over many further k-points): 5.5 min on 16 vCPUs (AMD EPYC).", "r²SCAN-based global hybrid+SOC single point with band energies (12 atoms, 18 k-points, bands at 4 k-points): 25 min on 16 vCPUs (Intel Xeon).", "Together these used 11 vCPU-hours."]}}